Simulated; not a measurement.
{"formula": "Zn2SnO4", "space_group": "Cmmm", "property": "effective masses", "method": {"name": "r²SCAN without spin–orbit coupling or phonons, as the bare bands' conductivity masses, averaged over each edge's carriers at 300 K", "program": "The DFT code and BoltzTraP2 26.3.1"}, "notes": ["A carrier's mass is the harmonic mean over directions.", "The distance to the next band is the least at one k-point, among the states within 0.1 eV of the edge.", "Coordinates of k are in the reciprocal axes of the conventional cell.", "The remaining notes are on the crystal's structure and ground state.", "The gap of an oxide of Zn, Cd, In or tetravalent Sn in r²SCAN is often half the real one."], "caution": "Some of these results are doubtful; see the notes after them.", "values": {"electron_mass_mₑ": 0.21, "electron_masses_by_direction_mₑ": {"along a": 0.21, "along b": 0.21, "along c": 0.23}, "electron_density_of_states_mass_mₑ": 0.21, "effective_density_of_conduction_states_at_300_K_per_cm3": 2.4e+18, "conduction_bottom_at": "Γ", "distance_to_the_next_conduction_band_eV": 4.58, "hole_mass_mₑ": 2.6, "hole_masses_by_direction_mₑ": {"along a": 0.96, "along c": 14, "along b": 29}, "hole_density_of_states_mass_mₑ": 7.7, "effective_density_of_valence_states_at_300_K_per_cm3": 5.3e+20, "valence_top_at": "zone-boundary point k = (0, 0, 0.5)", "distance_to_the_next_valence_band_eV": 0.59}, "measured": ["Measured on Zn2SnO4 (Fd-3m): electron mass 0.23 m_e."], "structure": {"cell": {"a": 5.701, "b": 8.912, "c": 3.222}, "sites": [["Zn", "4i", 0, 0.163, 0], ["Sn", "2c", 0.5, 0, 0.5], ["O", "4g", 0.2533, 0, 0], ["O", "4j", 0, 0.2759, 0.5]], "relaxed_in": "r²SCAN", "starting_structure": "a guess, made by putting other elements into another crystal's structure, and relaxing or resizing it with learned potentials"}, "ground_state": {"method": "r²SCAN", "program": "dft", "energy_above_hull_meV_per_atom": 51, "magnetic_order": "none"}, "notes_on_the_results": {"notes": ["The gap of these bands, 1.33 eV, is well under HSE06's with spin–orbit coupling, 2.49, so a light band's mass is probably too light.", "The remaining notes are on the crystal's structure and ground state.", "Another structure of this formula, one from the Materials Project in space group Imma, lies 32 meV per atom below the crystal."], "on_the_method": {"known_error": "These bands' gap is far from HSE06's, which our tests don't cover, and a light band's mass can then be off by a factor of two or more."}}, "run_times": {"this_property": ["r²SCAN single point with band energies, 5 runs (7 atoms, 120 k-points): from 7 s (bands at 120 k-points) to 13 s (bands at 320 k-points) on 4 vCPUs (AMD EPYC), summing to 45 s.", "BoltzTraP2, band interpolation and Boltzmann transport (7 atoms, 3 bands, 628 irreducible k-points): 8 s on 4 vCPUs (Intel Xeon).", "Together these used 3.5 vCPU-minutes."]}}